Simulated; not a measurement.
{"step": "Cu(hfac)2* → Cu(CF3C(O)CC(CF3)O)(hfac)* + H*", "covered_by": "H*, 20 in the cell, or 10.9 a nm²", "abbreviations": {"hfac": "hexafluoroacetylacetonate, C5HO2F6"}, "face": "θ-CuAl₂(001)", "about": "Part of a network of reactions for the thermal atomic layer deposition of CuAl2 on itself. The slab was cut from the crystal at rev-vdW-DF2's lattice (a = 6.044, c = 4.870 Å), and is 7.1 Å thick, with its lowest 55% of atoms held and Al outermost. In rev-vdW-DF2 it had the lowest surface energy of 29 endings of 9 low-index faces that aren't polar, each in its smallest cell, at chemical potentials midway between those of the film's equilibria with its two neighbouring solids. In rev-vdW-DF2's tests of this slab with Cl, CO and an adatom, a finer k-mesh than the energies' moved an energy of adsorption by up to 0.07 eV (5.8%), a wider cell (where the site was the same) by 0.02 eV (1.8%), and more held layers by 0.10 eV (8.0%), where the percentages are of those energies' mean size. The film is taken to be this form of the crystal, though it may grow in another, or be amorphous.", "method": "Plane-wave PAW DFT in our DFT code. rev-vdW-DF2 made the structures and vibrations, from starts that learned potentials proposed, and r²SCAN+rVV10, optB88-vdW and RPBE are single points on those structures. optB88-vdW is close kin to rev-vdW-DF2, so their agreement shows little. RPBE has no dispersion, so it binds large fragments too weakly, to the slab and to each other. A star marks what is adsorbed. Energies are electronic, with no zero-point energy unless they say so. PET-MAD ran with D3 dispersion. The slab is Al80Cu30, with its lowest 60 atoms held, in a cell of 1.83 nm² by 25 Å, with a dipole correction. Its k-mesh is 2×2 shifted for structures and 3×3 for energies, which are extrapolated from a Gaussian smearing of 0.2 eV. Each energy had a search for lower electronic states. rev-vdW-DF2's also tested for a magnet, and the other methods have spin only where it found one. In a bond or a structure the slab's atoms are marked (s) and the layer's (l), and z is from the slab's highest atom under the layer alone. Atoms count as bonded within 1.22 times the sum of their covalent radii plus 0.1 Å, and hollows of different stacking aren't told apart. Wavenumbers are with the slab held still, so by the reduced mass the stretch of a bond to one of its atoms is too low, by up to about half where that atom is much the lighter. The layer is held still too, so the stretch of a heavy atom's bond to one of its light atoms can be several times too low. The layer's copies are spectators, and whatever the equation names is added to them. Every structure has that same count, which stay whole on the slab but are arranged anew, and its energy is taken against the layer alone, as its own search arranged it, which needn't be the lowest way. What is added can squeeze the spectators into the rest of a small cell, which can cost more than on a wide face at this coverage. Only a metal atom that is added, bare or in a complex, may bond to spectators, and not if one of its ligands is their like. Any other bond to one counts as another species, and so as another step. Whether such a layer would form, or last at a process's temperature, isn't tested here. Each reactant and product is at its lowest found, in a cell of its own with the whole layer. But Cu(hfac)2* was sought by landing the free molecule, so a lower form may lie behind a barrier. A path may pass through such a form, and the values still count from the given one.", "the_layer_alone_in_rev-vdW-DF2": {"copies_by_their_bonds": {"H to 1 Al": 10, "H to 2 Al": 10}}, "search": "The learned potential PET-MAD began 18 scans and 40 guesses with the bonds half made, tried tops in 112 further arrangements of the spectators, and refined the lowest. DFT tried 2 of its lowest paths, and a lower one may exist. Moves between sites, of the spectators too, are taken to be faster than the step.", "known_errors": ["Against 15 barriers of small molecules on Ru, Rh, Ir and NiAl, derived from measurements (three are those of functionals that match molecular beams, one of them RPBE), the mean absolute error was 0.41 eV (46% of the mean size) in rev-vdW-DF2, 0.50 (55%) in r²SCAN+rVV10, 0.35 (39%) in optB88-vdW and 0.16 (18%) in RPBE. On average rev-vdW-DF2 put the 7 from the gas 0.56 eV (77%) too low, the 5 splittings on the surface 0.29 eV (31%) too low and the 3 recombinations 0.28 eV (22%) too high. In rev-vdW-DF2, 29 differences between them of over 0.2 eV (0.87 on average) were 58% off, and 86% had the right sign. So rev-vdW-DF2 missed our pass mark (0.2 eV and 25%, with differences under 50% off and 85% right in sign). RPBE met it. Trends between faces are barely tested. No measured case had a halogen, a precursor or a large ligand, or was on Mo or a silicide.", "In all 26 whole reactions that were checked against tabulated enthalpies (of metal halides, carbonyls and RuO₄), all four methods put the way from the gaseous precursor to the film too far uphill, by a mean 1.6 to 1.9 eV a molecule (47% to 57% of the mean size). Their spread doesn't show this error, and how it's shared among the steps is unknown.", "That check is of clean faces. Among spectators only two values were checked, water's binding among O on Ru and CO's barrier to burning among O on Rh (with 0.44 of a layer, against the measured 0.5), and the mean absolute error was 0.18 eV (20% of the mean size) in rev-vdW-DF2, 0.33 (37%) in r²SCAN+rVV10, 0.18 (21%) in optB88-vdW and 0.27 (30%) in RPBE. These are too few for a pass.", "A lower arrangement may exist. A fragment that is no step's reactant has seldom had such a start.", "Of 161 random states and tops on covered faces, a search twice as long from another seed found one lower by over 0.1 eV for 29 (18%), by 1.12 eV at most, and only a higher one for 25. It found one for 1 of the 2 that had none.", "In 14 random cases with no spin in the narrower cells, VASP's r²SCAN+rVV10 gave the saddles' heights over their two ends within 0.008 eV of this program's on average (1.0% of their mean size), and 0.04 eV at worst."], "outcome": "The top is a saddle that was converged on DFT's forces, with a negative curvature along its mode. DFT relaxations from its two sides gave the structures before and after it. Those could stop at 0.05 eV/Å, so either may be a shelf and no true minimum.", "top_above_the_reactants_eV": {"covered": {"r²SCAN+rVV10": 4.08, "optB88-vdW": 3.67, "RPBE": 3.39}, "clean": {"rev-vdW-DF2": 2.24, "r²SCAN+rVV10": 2.59, "optB88-vdW": 2.13, "RPBE": 2.33}}, "top_above_the_free_molecule_eV": {"covered": {"r²SCAN+rVV10": -0.91, "optB88-vdW": -1.68, "RPBE": 2.39, "signs": "differ, but only by RPBE's"}, "clean": {"rev-vdW-DF2": -3.92, "r²SCAN+rVV10": -3.91, "optB88-vdW": -4.46, "RPBE": -0.94}}, "rise_of_the_top_from_the_clean_face_eV": {"r²SCAN+rVV10": 3.0, "optB88-vdW": 2.78, "RPBE": 3.33, "signs": "agree"}, "entrance": "PET-MAD pressed the molecule through the layer onto the slab and lifted it off in several ways, and DFT relaxed only the highest point of the lowest one or two, with the height of its centre held and springs that keep its bonds from stretching far, which can raise it. A point whose layer then moved by over 0.8 Å is passed over, so the easiest way in may be lower. It lay 3.2 Å from the slab, and at -0.57 eV against the free molecule in rev-vdW-DF2. So no clear barrier over the gas was seen, but the potential may hide one further in.", "rates": {"about": "By transition-state theory, at kT/h over the highest in free energy of the top and the two sides, with no tunnelling, diffusion or count of equivalent paths. Where two fragments meet, a constant is per site, and is to be multiplied by both coverages. The adsorbate's atoms vibrate harmonically on a rigid slab, with imaginary modes and those under 50 cm⁻¹ raised to that, which understates the entropy of what is loosely bound. They leave out the layer's own vibrations and the entropy of its arrangements. The products apart have no energy here, so no rise to them is counted.", "°C": [200, 300, 400], "forward": {"rev-vdW-DF2_zero_point_change_to_the_top_eV": -0.26, "rev-vdW-DF2_prefactor_over_the_top_at_300_°C_per_s": "5.7e+13", "log10_rate_constant_per_s": {"rev-vdW-DF2": [-22.0, -15.7, -11.2], "r²SCAN+rVV10": [-27.0, -19.8, -14.7], "optB88-vdW": [-22.7, -16.2, -11.7], "RPBE": [-19.8, -13.8, -9.6], "range": [7.2, 6.0, 5.1], "range_without_RPBE": [5.0, 4.1, 3.5]}}, "from_the_gas": {"about": "Of an ideal gas that is trapped at every collision, and then either leaves or takes this step, on 15 sites a nm². It assumes a free way to where the path begins, which may be a ready hole in the layer, so the real chance may be orders of magnitude lower.", "collisions_per_site_and_s_at_10_Pa": [3700.0, 3400.0, 3100.0], "log10_chance_per_collision_if_the_way_in_is_free": {"rev-vdW-DF2": [0.0, 0.0, 0.0], "r²SCAN+rVV10": [0.0, 0.0, 0.0], "optB88-vdW": [0.0, 0.0, 0.0], "RPBE": [-30.0, -25.9, -23.0], "range": [30.0, 25.9, 23.0], "range_without_RPBE": [0.0, 0.0, 0.0]}}}, "in_rev-vdW-DF2": {"apart": {"Cu(hfac)2*": "Cu to 3 Al and 1 Cu; O to 1 Al (×3); C to 1 Al (×2); F to 1 Al; O to 2 Al; Cu to a spectator's H", "H*": "H to 1 Al"}, "along_the_path": {"before": {"eV_against_the_top_on_the_structures_mesh": -1.73, "parting_C4–H5_Å": 1.1, "bonded": "Cu to 4 Al and 1 Cu; C to 1 Al (×3); O to 2 Al; O to 1 Al (×2)"}, "top": {"eV_against_the_top_on_the_structures_mesh": 0.0, "parting_C4–H5_Å": 1.78, "bonded": "Cu to 4 Al and 1 Cu; C to 1 Al (×3); H to 1 Al; O to 2 Al; O to 1 Al (×2)"}, "after": {"eV_against_the_top_on_the_structures_mesh": -2.71, "parting_C4–H5_Å": 3.09, "bonded": "Cu to 4 Al and 1 Cu; C to 1 Al (×3); H to 1 Al; O to 3 Al; O to 1 Al (×2)"}}, "at_the_top": {"bonds_to_the_slab_Å": {"Cu1–Cu(s)": [2.45], "Cu1–Al(s)": [2.5, 2.6, 2.77], "C4–Al(s)": [2.04], "H5–Al(s)": [1.79], "C6–Al(s)": [2.06], "O7–Al(s)": [1.81, 1.84], "O16–Al(s)": [1.83], "C20–Al(s)": [2.18], "O21–Al(s)": [1.77]}, "own_bonds_Å": {"Cu1–O2": 1.98, "O2–C3": 1.26, "C3–C4": 1.44, "C4–C6": 1.44, "C6–O7": 1.57, "C6–C8": 1.52, "C8–F9": 1.35, "C8–F10": 1.36, "C8–F11": 1.36, "C3–C12": 1.54, "C12–F13": 1.34, "C12–F14": 1.36, "C12–F15": 1.34, "Cu1–O16": 2.15, "O16–C17": 1.35, "C17–C18": 1.35, "C18–C20": 1.48, "C20–O21": 1.42, "C20–C22": 1.53, "C22–F23": 1.35, "C22–F24": 1.36, "C22–F25": 1.36, "C17–C26": 1.52, "C26–F27": 1.36, "C26–F28": 1.36, "C26–F29": 1.35}, "bader_charge_e": -5.05, "bader_charges_e": {"Cu1": 0.13, "O2": -1.07, "C3": 0.85, "C4": -0.58, "C6": -0.09, "O7": -1.38, "C8": 1.74, "F9": -0.62, "F10": -0.64, "F11": -0.62, "C12": 1.78, "F13": -0.63, "F14": -0.61, "F15": -0.61, "O16": -1.32, "C17": 0.56, "C18": -0.04, "C20": 0.06, "O21": -1.29, "C22": 1.72, "F23": -0.65, "F24": -0.62, "F25": -0.64, "C26": 1.75, "F27": -0.64, "F28": -0.61, "F29": -0.63}, "work_function_eV": {"the_layer_alone": 5.17, "with_it": 5.55}, "wavenumbers_cm-1": "920i 22 26 37 45 49 50 59 61 65 72 79 90 100 106 116 121 133 139 151 172 174 193 195 209 229 239 265 271 305 319 321 342 351 361 379 388 436 464 469 475 476 497 506 516 517 556 560 581 590 605 617 622 648 655 684 686 698 717 752 774 784 830 866 872 947 958 1033 1036 1051 1059 1062 1076 1087 1100 1112 1126 1147 1156 1171 1221 1244 1319 1322 1438 1586 3097", "to_the_nearest_spectators_Å": ["F23–H(l) 2.30", "O16–H(l) 2.62", "F23–H(l) 2.63"]}}, "notes": ["Past the top further bonds part, to give Cu(CF3CCC(CF3)O)(hfac)* + H* + O*, so the path doesn't end at the equation's products."], "doubts": ["Some of these results are doubtful; see the notes after them."], "notes_on_the_results": {"doubts": ["Cu(hfac)2*, with the layer, moves an atom of the slab by about 1.39 Å, so it doesn't simply lie on the face as that was cut.", "On PET-MAD 22 of 112 starts of Cu(hfac)2* broke up, so it may split where it reaches the slab, as most of those starts put it in a ready hole in the layer. Its state is only the lowest that stayed whole.", "On PET-MAD 41 of 112 starts of Cu(hfac)2* on the clean face broke up, so it may split as it lands. Its state is only the lowest that stayed whole.", "The top, with the layer, moves an atom of the slab by about 1.56 Å, so it doesn't simply lie on the face as that was cut.", "The clean face's top moves an atom of the slab by 0.8 Å, so it doesn't simply lie on the face as that was cut."]}, "run_times": ["a search for a fragment's layers with the learned potential PET-MAD (153 atoms): 3,264 s on 16 vCPUs (AMD EPYC).", "anneals by molecular dynamics, and relaxations with a learned potential, and not DFT (130 atoms): 101 s on one shared H100.", "relaxations with a learned potential, and not DFT (130 atoms): 2 s on one shared H100.", "rev-vdW-DF2 relaxation of a slab in our DFT code, 5 runs (130 atoms): 59 to 194 s each on 16 vCPUs (AMD EPYC, Intel Xeon).", "rev-vdW-DF2 single point on a slab in our DFT code, with a search for lower electronic states, 4 runs (130 to 159 atoms): 26 to 682 s each on 16 vCPUs (AMD EPYC, Intel Xeon).", "a search for a fragment's poses with the learned potential PET-MAD (139 atoms): 3,090 s on 16 vCPUs (AMD EPYC).", "a search for a step's saddles with the learned potential PET-MAD, 2 runs (139 to 159 atoms): 3,130 to 4,237 s each on 16 vCPUs (AMD EPYC).", "a search for a fragment's poses among spectators with the learned potential PET-MAD (159 atoms): 3,767 s on 16 vCPUs (AMD EPYC).", "rev-vdW-DF2 search for a saddle and its ends in our DFT code, with the learned potential PET-MAD choosing the steps (159 atoms): 2,346 s on 16 vCPUs (AMD EPYC).", "r²SCAN+rVV10 single point on a slab in our DFT code, with a search for lower electronic states, 2 runs (130 to 159 atoms): 163 to 273 s each on 16 vCPUs (AMD EPYC).", "optB88-vdW single point on a slab in our DFT code, with a search for lower electronic states, 2 runs (130 to 159 atoms): 109 to 291 s each on 16 vCPUs (Intel Xeon).", "RPBE single point on a slab in our DFT code, with a search for lower electronic states, 2 runs (130 to 159 atoms): 65 to 169 s each on 16 vCPUs (Intel Xeon).", "rev-vdW-DF2 force constants of an adsorbate by finite differences in our DFT code, 5 runs (159 atoms): 850 to 2,122 s each on 16 vCPUs (AMD EPYC, Intel Xeon)."]}